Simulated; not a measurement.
{"formula": "Li4InAsO6", "space_group": "C2", "property": "point defect", "of": {"defect": "Sn on In's site"}, "method": {"name": "DD-RSH-CAM supercell at one k-point, with the atoms held where r²SCAN left them after a search in PBEsol, and corrected for its size", "program": "VASP 6.6.1, with our DFT code for the band gap and the permittivities, and pydefect 0.10.1 for the correction", "known_error": "Seventeen donors' levels were 0.19 eV from measured ones on average, but the six deeper than 0.1 eV were 0.4 off and the worst 1.7."}, "notes": ["Charges from +1 to −1 were calculated, in a supercell of 96 atoms whose images lie 10.2 Å apart. There, at one mean-value k-point, away from Γ, VASP relaxed ten defect structures with PBEsol, and then, with r²SCAN, the best at each charge that the defect held. A relaxation stops, often at its first step in the second functional, once it is predicted to gain under 4 meV more in the first or 8 meV in the second, and that gain is counted. One that runs out of steps may have up to 50 meV left. The size correction (after Kumagai and Oba) uses a static permittivity of 12.1 to 18.3 by axis.", "VASP then ran DD-RSH-CAM on four of the defect's structures and on the perfect cell, with the atoms held. Those are the states that were stable in r²SCAN or might become so, and the hybrid hasn't tested any other charge. The valence-band top is the perfect cell's highest level, moved by r²SCAN's step from its k-point to the true top, and the gap of 6.7 eV is DD-RSH-CAM's by our DFT code. DD-RSH-CAM's share of exact exchange falls from 100% at short range to 30% at long range, which is the inverse of the crystal's electronic permittivity, and is half way between at 0.3 Å.", "Only the nearest neighbours are listed, so longer bonds may be left out.", "In our tests on nine oxides of Zn, Cd or main-group metals, DD-RSH-CAM's gap was always wider than the measured one, by 0.7 eV on average. So this gap may be too wide, and levels may lie nearer one edge or both than is given.", "The remaining notes are on the crystal's structure and ground state.", "The gap in r²SCAN is typically 20 to 30% too narrow, by our tests."], "caution": "Some of these results are doubtful; see the notes after them.", "structure": {"cell": {"a": 5.172, "b": 9.079, "c": 5.083, "beta": 109.05}, "sites": [["Li", "2a", 0, 0, 0], ["Li", "2a", 0, 0.2927, 0], ["Li", "2a", 0, 0.6666, 0], ["Li", "2b", 0, 0.819, 0.5], ["In", "2b", 0, 0.4836, 0.5], ["As", "2b", 0, 0.152, 0.5], ["O", "4c", 0.218, 0.0094, 0.729], ["O", "4c", 0.2222, 0.1524, 0.2791], ["O", "4c", 0.2166, 0.2977, 0.7289]], "relaxed_in": "r²SCAN", "starting_structure": "a calculated one from the Open Quantum Materials Database"}, "values": {"host_band_gap_eV": 6.73, "stable_charges": [1, -1], "transition_levels": [{"charges": "+1/-1", "above_valence_band_eV": 5.49, "below_conduction_band_eV": 1.24}]}, "ground_state": {"method": "r²SCAN", "program": "our DFT code", "energy_above_hull_meV_per_atom": 89, "magnetic_order": "none"}, "notes_on_the_results": {"notes": ["As the Fermi level rises through the gap, the defect's charge goes from +1 to −1. (+1/−1) lies 5.49 eV above the valence-band top and 1.24 eV below the conduction-band bottom. It takes more than one electron at once (negative U), and there the charge 0 lies 0.60 eV higher.", "Counting from the valence-band top, the study from r²SCAN's energies, in HSE06's gap of 4.9 eV, has (+1/0) at 3.67 eV; (0/−1) unsettled at 4.26 eV. That puts (+1/0) 1.22 eV below HSE06's conduction-band bottom. That study's energy at a charge of 0 isn't plain r²SCAN's, whose self-interaction tends to spread a carrier. The trapped electron's energy is taken from its orbital, as calculated in the same structure without that carrier. Not all of that study's levels are settled.", "At a charge of +1, it has 6 O at 2.08 Å, where In had 6 O at 2.15 Å. At a charge of −1, it has 6 O at 2.00 to 2.14 Å, where In had 6 O at 2.15 Å.", "At a charge of −1, DD-RSH-CAM leaves a force of 0.9 eV/Å, net of any in the perfect cell, on an atom, so that state might gain up to some tenths of an eV by relaxing. With self-interaction taken out, the study in r²SCAN traps an electron 1.22 eV from the conduction-band bottom, at a charge of 0. Methods can differ by half an eV or more on such a carrier, even on one structure."]}, "run_times": {"this_property": ["Our DFT code, r²SCAN DFPT permittivity and Born charges with their ground state (12 atoms, 100 k-points, further k-points of its own for the field's response): 10 s on 16 vCPUs (Intel Xeon).", "Our DFT code, RPA@r²SCAN dielectric matrix at one q-point with its ground state (12 atoms, 5 k-points, 1,012 empty bands, 150 eV screening cutoff): 14 s on 16 vCPUs (AMD EPYC).", "Our DFT code, DD-RSH-CAM single point (12 atoms, 48 k-points): 3.0 min on 16 vCPUs (Intel Xeon).", "Our DFT code, DD-RSH-CAM's screened stand-in single point with band energies (12 atoms, 48 k-points, bands at 1 k-point): 2.5 min on 16 vCPUs (AMD EPYC).", "Our DFT code, r²SCAN single point (12 atoms, 100 k-points): 17 s on 4 vCPUs (Intel Xeon).", "Our DFT code, HSE06 single point with band energies (12 atoms, 48 k-points, bands at 1 k-point): 2.2 min on 16 vCPUs (Intel Xeon).", "Our DFT code, r²SCAN single point with band energies (12 atoms, 192 k-points, bands at 4 k-points): 28 s on 4 vCPUs (Intel Xeon).", "Our DFT code, r²SCAN DFPT Γ-point phonons, permittivity and Born charges with their ground state (12 atoms, 100 k-points, further k-points of its own for the field's response): 37 s on 16 vCPUs (Intel Xeon).", "pydefect, finite-size charge corrections, 15 runs: 1 to 4 s each on 4 vCPUs (AMD EPYC), summing to 32 s.", "Its runs, timed or not, include those on the perfect crystal, and the semilocal search for the defect's structures."]}}